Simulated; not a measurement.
{"material": "amorphous SiO₂/largely crystalline HfO₂ with an oxide layer of 75% Li and 25% Ta", "family": "dipole layers between amorphous silica and largely crystalline hafnia", "design": {"dopant": "Ta", "codopant": "Li", "share": 75}, "added_cations_1e14_per_cm2": {"Li": 5.44, "Ta": 1.81}, "method": "Learned potentials made this structure. NEP89 quenched the two films, and PET-MAD relaxed them, and then, with every mass set to 25 u, melted the middle of the stack at 5000 K, held it at 3200 K for 4.5 ps, cooled it to 1400 K in 9 ps and then to 100 K, and relaxed it. r²SCAN at 500 eV (PAW, Γ point, dipole correction) then relaxed it for up to 12 steps, towards 0.12 eV/Å. Atoms tagged 0 stayed where the potentials put them, and those tagged 2 moved as one body. The undoped stacks' and crystalline oxides' values were calculated beforehand in the DFT code, with the same PAW files. A threshold shift is the vacuum step of a blank, which is the same stack with a layer of HfO₂, less this stack's.", "check_against_measurements": "This method missed its check: for six elements, differences between mean shifts were 0.32 V off, where 0.25 was allowed and predicting no change gives 0.44. That supports a large change's direction, and not its size. The other quantities are unchecked. No measured shift was compared for Li.", "limits": "There is no silicon channel, gate metal or fixed charge, and the layer was put at the interface by hand. The potentials have no explicit long-range electrostatics. PET-MAD's energies favour large dipoles more than r²SCAN's do, so it probably exaggerates differences between layers. The slab's free faces can set its gap. The melt's height is fixed by an assumed volume for each oxide, which the added thickness mostly repeats.", "note": "This is one small glass. Its step scatters from glass to glass by 0.6 to 1.2 V, depending on the layer, so only the mean of many is a prediction. A state's shares are as the DFT code divides it among the atoms, and another division would give other shares.", "zero_of_the_shifts": "The blank only adds HfO₂ to HfO₂, which should shift nothing, yet its vacuum step lies 0.26 ± 0.05 V from that of the stack with no layer, for an unknown cause. So the zero of these shifts is unsure by about that much, and those from the blank were mostly more negative than the measured ones.", "threshold_shift_of_all_cells_V": {"mean": -0.899, "standard_error": 0.077, "cells": 127, "mean_from_the_stack_with_no_layer": -0.644}, "r2SCAN": {"vacuum_step_hafnia_less_silica_eV": -1.878, "slab_gap_eV": 2.885, "highest_filled_state_shares": {"Si": 0.05, "O": 0.94, "Hf": 0.0, "Li": 0.02, "Ta": 0.0}, "lowest_empty_state_shares": {"Si": 0.01, "O": 0.41, "Hf": 0.21, "Li": 0.01, "Ta": 0.36}, "threshold_shift_V": -0.144, "largest_force_left_eV_per_angstrom": 0.116, "dopants": {"Li": {"effective_coordination_number": 2.92, "oxygen_bond_angstrom": 1.959, "share_of_its_oxygens_on_Si": 0.58, "share_of_its_oxygens_on_Hf": 0.58}, "Ta": {"effective_coordination_number": 4.23, "oxygen_bond_angstrom": 1.893, "share_of_its_oxygens_on_Si": 0.3, "share_of_its_oxygens_on_Hf": 0.8}}, "Si_O_Si_bridges": 40, "oxygens_on_one_Si": 16, "O_O_bonds": 0}, "structure_from_the_learned_potentials": {"cell_angstrom": [10.5, 10.5, 28.0], "elements": "Si O Si O Si O Si Si O O O Si O Si O O O Si O O O O Si O Si O O O O Si O O O O O O Si Si Si Si Si O O O O O Si O O O O O O O O O Si O O O Si Si O O O Si O Si O O Si Si O O Hf Hf O O Hf O Hf O O O O Hf Hf O Hf O Hf O O Hf O O O O O Hf O Hf O O O O Hf O O O O Hf O O Hf O O Hf Hf O O Hf O Hf Hf O Hf O O O Hf O O O Hf O O O O O O Hf Hf O O Li O Li Li Li O O Li Li O O O Ta O Ta", "tags": "0101000011111101111111011001100100101110100001111000001000010100110100101212211221211221122211122111212111112212111122111222121212212212221212221111111111111111", "positions_angstrom": [[3.743, 9.258, 7.253], [3.691, 1.382, 10.634], [0.996, 9.025, 6.411], [0.873, 2.441, 11.394], [5.669, 6.847, 7.419], [3.729, 0.395, 7.466], [1.188, 6.043, 6.092], [9.689, 3.949, 5.86], [8.021, 8.842, 13.044], [4.639, 8.516, 19.141], [8.278, 2.853, 10.051], [8.697, 1.382, 9.347], [1.418, 7.107, 9.892], [1.329, 3.841, 10.924], [6.398, 7.084, 8.844], [0.961, 5.946, 14.392], [3.633, 5.094, 15.055], [7.098, 3.561, 10.884], [0.34, 4.482, 9.781], [7.632, 1.04, 14.059], [5.477, 3.392, 10.724], [1.469, 5.065, 12.013], [3.985, 4.706, 6.213], [1.621, 9.299, 15.387], [0.989, 6.366, 12.835], [5.349, 4.508, 5.288], [6.988, 3.467, 7.121], [8.973, 0.363, 10.513], [1.722, 4.375, 18.076], [10.188, 5.199, 8.526], [9.614, 4.097, 7.488], [0.592, 9.812, 12.92], [8.946, 6.193, 8.811], [3.477, 3.138, 6.452], [2.012, 7.655, 12.601], [4.702, 2.614, 8.533], [3.888, 1.1, 12.213], [8.447, 7.383, 12.485], [4.131, 2.829, 10.021], [4.295, 1.884, 7.149], [6.484, 1.925, 13.373], [2.595, 9.152, 6.104], [4.532, 5.652, 7.464], [8.241, 4.316, 5.155], [0.747, 9.041, 8.022], [2.864, 3.869, 10.126], [3.518, 6.521, 15.797], [7.928, 7.556, 10.923], [9.991, 6.932, 12.449], [8.18, 1.117, 6.117], [0.695, 7.567, 5.745], [9.844, 1.242, 8.126], [0.072, 10.287, 5.923], [0.232, 5.026, 5.274], [1.694, 9.58, 10.586], [2.716, 5.594, 5.688], [6.854, 4.629, 5.97], [5.634, 1.477, 6.336], [7.288, 1.22, 8.528], [3.22, 10.101, 12.734], [9.772, 1.103, 6.475], [0.31, 9.858, 14.526], [5.046, 8.304, 6.916], [3.22, 8.6, 8.646], [7.27, 5.152, 10.607], [7.641, 6.466, 9.737], [6.85, 6.189, 6.48], [1.692, 8.517, 9.29], [0.929, 5.877, 7.703], [10.278, 2.436, 5.676], [1.891, 9.193, 12.134], [7.044, 1.832, 7.032], [7.334, 10.043, 16.997], [3.212, 3.117, 20.832], [5.926, 8.35, 17.471], [1.963, 6.609, 22.418], [6.066, 4.864, 22.842], [0.03, 0.894, 14.858], [3.365, 10.19, 18.72], [0.817, 4.86, 22.845], [1.964, 3.111, 22.418], [4.368, 1.386, 19.244], [8.461, 3.111, 20.833], [7.278, 6.043, 17.499], [4.22, 3.211, 16.948], [9.875, 8.359, 21.314], [7.213, 3.112, 22.419], [7.021, 7.849, 15.687], [3.121, 3.097, 18.664], [0.819, 8.36, 22.839], [4.626, 8.363, 21.314], [5.74, 10.113, 21.029], [4.503, 4.728, 19.118], [3.543, 3.001, 14.906], [1.572, 3.251, 15.561], [0.819, 1.362, 22.841], [8.46, 6.615, 20.832], [9.294, 1.334, 19.218], [10.262, 10.256, 17.347], [7.637, 9.734, 14.87], [3.26, 4.865, 22.791], [8.664, 6.725, 18.756], [0.489, 6.608, 21.029], [5.516, 0.994, 12.418], [6.957, 3.299, 18.037], [4.332, 9.643, 16.927], [8.657, 10.024, 18.575], [1.976, 8.776, 18.455], [0.491, 3.112, 21.028], [3.21, 10.111, 20.831], [2.084, 1.328, 18.073], [9.876, 4.86, 21.315], [10.24, 6.63, 17.423], [7.34, 8.325, 18.858], [0.737, 1.63, 16.543], [9.618, 8.925, 15.131], [8.51, 1.365, 22.79], [1.962, 10.11, 22.416], [0.702, 8.41, 17.096], [3.11, 1.006, 15.386], [3.273, 2.32, 13.044], [9.876, 1.362, 21.315], [6.068, 1.362, 22.844], [7.212, 6.612, 22.417], [8.752, 3.157, 18.664], [3.261, 8.362, 22.789], [5.622, 4.586, 17.416], [3.26, 1.364, 22.784], [9.82, 8.408, 19.14], [8.507, 4.863, 22.787], [4.626, 4.863, 21.315], [9.568, 4.921, 19.244], [8.511, 8.362, 22.791], [8.46, 10.113, 20.833], [0.724, 5.026, 16.157], [5.74, 3.112, 21.03], [3.211, 6.612, 20.832], [6.069, 8.365, 22.841], [3.8, 7.822, 14.887], [0.487, 10.111, 21.029], [7.651, 6.28, 13.426], [4.628, 1.362, 21.313], [7.214, 10.112, 22.42], [5.74, 6.614, 21.027], [5.56, 9.917, 14.605], [0.966, 5.79, 18.978], [9.955, 3.008, 17.092], [7.874, 9.67, 11.267], [6.057, 4.452, 13.57], [3.65, 6.758, 18.868], [6.335, 4.864, 15.42], [4.687, 6.61, 17.018], [2.411, 5.754, 9.256], [10.478, 0.905, 11.543], [7.198, 3.163, 12.489], [5.518, 2.722, 14.386], [2.095, 6.678, 16.603], [3.809, 9.772, 15.065], [9.246, 5.122, 15.589], [7.696, 6.054, 15.345]]}, "structure_after_r2SCAN": {"cell_angstrom": [10.5, 10.5, 28.0], "elements": "Si O Si O Si O Si Si O O O Si O Si O O O Si O O O O Si O Si O O O O Si O O O O O O Si Si Si Si Si O O O O O Si O O O O O O O O O Si O O O Si Si O O O Si O Si O O Si Si O O Hf Hf O O Hf O Hf O O O O Hf Hf O Hf O Hf O O Hf O O O O O Hf O Hf O O O O Hf O O O O Hf O O Hf O O Hf Hf O O Hf O Hf Hf O Hf O O O Hf O O O Hf O O O O O O Hf Hf O O Li O Li Li Li O O Li Li O O O Ta O Ta", "tags": "0101000011111101111111011001100100101110100001111000001000010100110100101212211221211221122211122111212111112212111122111222121212212212221212221111111111111111", "positions_angstrom": [[3.743, 9.258, 7.253], [3.779, 1.482, 10.672], [0.996, 9.025, 6.411], [0.979, 2.566, 11.497], [5.669, 6.847, 7.419], [3.729, 0.395, 7.466], [1.188, 6.043, 6.092], [9.689, 3.949, 5.86], [8.225, 8.97, 13.004], [5.104, 8.728, 19.145], [8.308, 2.985, 9.892], [8.701, 1.457, 9.325], [1.377, 7.188, 9.927], [1.408, 3.939, 10.938], [6.398, 7.084, 8.844], [1.207, 6.11, 14.328], [3.994, 5.307, 15.009], [7.167, 3.665, 10.798], [0.38, 4.524, 9.79], [7.931, 1.179, 13.924], [5.552, 3.48, 10.672], [1.613, 5.211, 11.955], [3.985, 4.706, 6.213], [1.915, 9.486, 15.378], [1.187, 6.532, 12.764], [5.349, 4.508, 5.288], [6.988, 3.467, 7.121], [8.987, 0.532, 10.565], [2.16, 4.551, 18.072], [10.188, 5.199, 8.526], [9.614, 4.097, 7.488], [0.822, 9.979, 12.931], [8.946, 6.193, 8.811], [3.477, 3.138, 6.452], [2.234, 7.806, 12.561], [4.702, 2.614, 8.533], [4.099, 1.223, 12.223], [8.639, 7.521, 12.418], [4.185, 2.913, 10.014], [4.295, 1.884, 7.149], [6.737, 2.04, 13.285], [2.595, 9.152, 6.104], [4.532, 5.652, 7.464], [8.241, 4.316, 5.155], [0.747, 9.041, 8.022], [2.92, 3.945, 10.108], [3.872, 6.715, 15.789], [8.038, 7.658, 10.882], [10.192, 7.117, 12.402], [8.18, 1.117, 6.117], [0.695, 7.567, 5.745], [9.844, 1.242, 8.126], [0.072, 10.287, 5.923], [0.232, 5.026, 5.274], [1.819, 9.674, 10.566], [2.716, 5.594, 5.688], [6.854, 4.629, 5.97], [5.634, 1.477, 6.336], [7.288, 1.22, 8.528], [3.434, 10.239, 12.727], [9.772, 1.103, 6.475], [0.595, 10.054, 14.54], [5.046, 8.304, 6.916], [3.22, 8.6, 8.646], [7.308, 5.266, 10.645], [7.671, 6.544, 9.734], [6.85, 6.189, 6.48], [1.702, 8.576, 9.306], [0.929, 5.877, 7.703], [10.278, 2.436, 5.676], [2.093, 9.351, 12.116], [7.044, 1.832, 7.032], [7.737, 10.208, 16.971], [3.688, 3.341, 20.823], [6.38, 8.506, 17.501], [2.44, 6.833, 22.409], [6.543, 5.087, 22.833], [0.365, 1.098, 14.877], [3.821, 10.42, 18.708], [1.293, 5.084, 22.836], [2.44, 3.335, 22.409], [4.852, 1.591, 19.23], [8.938, 3.334, 20.824], [7.565, 6.444, 17.492], [4.644, 3.43, 16.944], [10.351, 8.583, 21.305], [7.69, 3.335, 22.41], [7.235, 8.073, 15.573], [3.551, 3.302, 18.671], [1.295, 8.584, 22.83], [5.102, 8.587, 21.305], [6.217, 10.337, 21.02], [4.952, 4.944, 19.135], [3.921, 3.218, 14.911], [1.958, 3.484, 15.513], [1.295, 1.586, 22.832], [8.937, 6.838, 20.823], [9.743, 1.553, 19.201], [10.702, 10.455, 17.338], [7.93, 9.92, 14.822], [3.736, 5.089, 22.782], [9.076, 6.952, 18.746], [0.966, 6.832, 21.02], [5.739, 1.127, 12.346], [7.466, 3.653, 18.044], [4.761, 9.837, 16.923], [9.094, 10.254, 18.549], [2.459, 8.956, 18.442], [0.968, 3.336, 21.019], [3.686, 10.334, 20.822], [2.515, 1.532, 18.119], [10.352, 5.083, 21.306], [10.62, 6.845, 17.415], [7.802, 8.577, 18.893], [1.236, 1.818, 16.486], [9.872, 9.144, 15.104], [8.987, 1.589, 22.781], [2.438, 10.334, 22.407], [1.124, 8.604, 17.146], [3.355, 1.215, 15.502], [3.555, 2.437, 13.107], [10.352, 1.586, 21.306], [6.544, 1.585, 22.835], [7.688, 6.836, 22.408], [9.258, 3.389, 18.634], [3.737, 8.585, 22.78], [6.023, 4.815, 17.431], [3.736, 1.587, 22.775], [10.269, 8.622, 19.116], [8.984, 5.086, 22.778], [5.102, 5.087, 21.306], [10.023, 5.154, 19.234], [8.987, 8.586, 22.782], [8.936, 10.337, 20.824], [1.041, 5.218, 16.093], [6.216, 3.336, 21.021], [3.687, 6.836, 20.823], [6.545, 8.588, 22.832], [4.119, 8.05, 14.91], [0.964, 10.334, 21.02], [7.898, 6.394, 13.381], [5.104, 1.585, 21.304], [7.69, 10.336, 22.41], [6.216, 6.838, 21.018], [5.822, 10.192, 14.54], [1.379, 5.973, 18.9], [10.441, 3.23, 17.057], [7.892, 9.805, 11.276], [6.54, 4.621, 13.543], [4.063, 7.013, 18.873], [6.684, 5.045, 15.436], [5.014, 6.799, 17.02], [2.361, 5.832, 9.262], [10.499, 1.08, 11.607], [7.4, 3.263, 12.374], [5.863, 2.872, 14.352], [2.424, 6.846, 16.553], [4.126, 9.976, 15.109], [9.533, 5.396, 15.638], [7.98, 6.295, 15.309]]}, "run_times": ["melt and quench of 2 cells with the learned potential PET-MAD, 64 runs (160 atoms): 2,686 to 5,239 s each on 4 vCPUs (AMD EPYC, Intel Xeon).", "r²SCAN relaxation, 127 runs (160 atoms): 99 to 911 s each on 16 vCPUs (AMD EPYC, Intel Xeon).", "HSE06 single point, 3 runs (160 atoms): 622 to 738 s each on 16 vCPUs (Intel Xeon)."]}